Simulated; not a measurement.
{"material": "amorphous SiO₂/largely crystalline HfO₂ with an oxide layer of 50% Al and 50% Hg", "family": "dipole layers between amorphous silica and largely crystalline hafnia", "design": {"dopant": "Hg", "codopant": "Al", "share": 50}, "added_cations_1e14_per_cm2": {"Al": 3.63, "Hg": 3.63}, "method": "Learned potentials made this structure. NEP89 quenched the two films, and PET-MAD relaxed them, and then, with every mass set to 25 u, melted the middle of the stack at 5000 K, held it at 3200 K for 4.5 ps, cooled it to 1400 K in 9 ps and then to 100 K, and relaxed it. r²SCAN at 500 eV (PAW, Γ point, dipole correction) then relaxed it for up to 12 steps, towards 0.12 eV/Å. Atoms tagged 0 stayed where the potentials put them, and those tagged 2 moved as one body. The undoped stacks' and crystalline oxides' values were calculated beforehand in the DFT code, with the same PAW files. A threshold shift is the vacuum step of a blank, which is the same stack with a layer of HfO₂, less this stack's.", "check_against_measurements": "This method missed its check: for six elements, differences between mean shifts were 0.32 V off, where 0.25 was allowed and predicting no change gives 0.44. That supports a large change's direction, and not its size. The other quantities are unchecked. Measured with Al alone, in other stacks: +40 mV for each 10¹⁴/cm² (Suarez-Segovia et al., IEEE Electron Device Letters), and +0.12 V for 0.56 nm of its oxide (Zheng et al., IEEE Transactions on Electron Devices, 2022). No measured shift was compared for Hg.", "limits": "There is no silicon channel, gate metal or fixed charge, and the layer was put at the interface by hand. The potentials have no explicit long-range electrostatics. PET-MAD's energies favour large dipoles more than r²SCAN's do, so it probably exaggerates differences between layers. The slab's free faces can set its gap. The melt's height is fixed by an assumed volume for each oxide, which the added thickness mostly repeats.", "note": "This is one small glass. Its step scatters from glass to glass by 0.6 to 1.2 V, depending on the layer, so only the mean of many is a prediction. A state's shares are as the DFT code divides it among the atoms, and another division would give other shares.", "zero_of_the_shifts": "The blank only adds HfO₂ to HfO₂, which should shift nothing, yet its vacuum step lies 0.26 ± 0.05 V from that of the stack with no layer, for an unknown cause. So the zero of these shifts is unsure by about that much, and those from the blank were mostly more negative than the measured ones.", "threshold_shift_of_all_cells_V": {"mean": -0.323, "standard_error": 0.075, "cells": 103, "mean_from_the_stack_with_no_layer": -0.052}, "r2SCAN": {"vacuum_step_hafnia_less_silica_eV": -2.661, "slab_gap_eV": 2.283, "highest_filled_state_shares": {"O": 0.95, "Si": 0.04, "Hf": 0.0, "Al": 0.01, "Hg": 0.0}, "lowest_empty_state_shares": {"O": 0.48, "Si": 0.01, "Hf": 0.03, "Al": 0.02, "Hg": 0.47}, "threshold_shift_V": 1.292, "largest_force_left_eV_per_angstrom": 0.099, "dopants": {"Al": {"effective_coordination_number": 4.45, "oxygen_bond_angstrom": 1.814, "share_of_its_oxygens_on_Si": 0.39, "share_of_its_oxygens_on_Hf": 0.56}, "Hg": {"effective_coordination_number": 2.1, "oxygen_bond_angstrom": 2.049, "share_of_its_oxygens_on_Si": 0.57, "share_of_its_oxygens_on_Hf": 0.29}}, "Si_O_Si_bridges": 41, "oxygens_on_one_Si": 14, "O_O_bonds": 0}, "structure_from_the_learned_potentials": {"cell_angstrom": [10.5, 10.5, 29.0], "elements": "O O Si O O O O Si Si O O Si O O O Si O O Si Si Si O O Si O O O Si O O Si Si O O O O O Si Si O O O Si Si O O Si O O Si O O O O O O O O O Si O Si Si O O O O Si Si O O Si Hf O O O Hf Hf O O O Hf O Hf O Hf Hf O O Hf Hf O O O O Hf O O O O Hf Hf O Hf Hf O O O O O O O O O Hf Hf Hf Hf O O O O O Hf O O Hf O O O O Hf O O O Hf Hf O O O Hf O O O Al Hg Hg O Al O O O O Hg Hg Al Al O O O O O", "tags": "100010111010110001101101111100110011101101010001000101011110010100001000112212121111212222222122211212122112112211121222122111111112122211221221111111111111111111", "positions_angstrom": [[8.608, 1.743, 10.922], [0.514, 7.755, 8.106], [7.578, 5.099, 6.144], [5.448, 2.96, 7.498], [9.745, 10.023, 11.157], [6.96, 9.418, 5.927], [7.227, 9.721, 10.616], [8.352, 3.151, 11.647], [3.464, 0.04, 9.49], [1.35, 4.02, 5.56], [2.93, 9.164, 13.428], [0.034, 3.964, 6.544], [0.821, 1.582, 10.476], [4.753, 8.245, 11.7], [3.249, 5.728, 5.79], [6.077, 6.374, 8.398], [7.47, 6.648, 5.571], [10.027, 6.238, 10.027], [9.864, 0.913, 10.312], [3.808, 7.034, 6.554], [5.516, 2.976, 10.993], [6.947, 3.731, 11.072], [5.039, 7.69, 5.726], [6.372, 6.837, 15.909], [1.254, 5.509, 11.855], [4.843, 9.711, 9.473], [9.621, 9.526, 15.587], [5.275, 6.7, 11.402], [6.71, 7.757, 7.831], [0.316, 5.029, 7.736], [6.184, 0.068, 9.782], [3.269, 8.94, 11.851], [4.504, 6.445, 7.928], [2.979, 3.756, 7.631], [7.895, 0.107, 13.078], [3.086, 10.39, 11.096], [9.67, 3.964, 11.213], [4.164, 3.02, 8.455], [10.145, 5.489, 11.496], [8.297, 8.182, 12.397], [4.05, 3.232, 5.307], [2.04, 6.005, 9.393], [5.555, 2.891, 5.892], [8.301, 9.631, 11.837], [9.461, 0.794, 8.738], [3.743, 1.508, 8.864], [9.966, 0.881, 7.209], [5.79, 1.415, 10.626], [0.534, 10.145, 6.896], [2.902, 4.169, 6.04], [2.411, 9.718, 8.636], [6.057, 6.437, 9.998], [6.595, 4.036, 5.38], [6.215, 8.261, 16.65], [0.008, 2.388, 6.932], [5.57, 3.296, 17.67], [6.234, 6.248, 12.58], [3.859, 5.862, 11.397], [2.216, 7.896, 11.189], [0.559, 6.25, 8.747], [9.084, 4.483, 5.979], [4.307, 2.653, 13.905], [1.488, 8.949, 7.55], [4.622, 3.701, 9.839], [8.576, 0.774, 6.399], [6.12, 1.372, 5.717], [6.996, 5.216, 7.68], [7.029, 0.372, 6.653], [2.369, 6.292, 10.956], [2.605, 8.134, 6.664], [6.599, 0.377, 8.278], [6.583, 7.89, 6.207], [9.651, 0.186, 19.654], [3.08, 9.047, 20.088], [6.553, 5.531, 23.684], [1.634, 0.283, 21.878], [4.426, 3.789, 19.407], [2.745, 9.03, 22.16], [8.085, 7.172, 18.232], [9.411, 3.782, 21.68], [0.528, 7.46, 18.046], [4.357, 7.175, 19.619], [8.268, 9.058, 20.019], [1.568, 1.806, 18.162], [4.11, 2.033, 23.649], [7.328, 1.494, 14.246], [0.158, 0.28, 23.266], [4.164, 0.284, 21.684], [9.359, 2.033, 23.64], [2.748, 2.033, 22.169], [7.995, 5.53, 22.157], [9.358, 5.536, 23.636], [6.554, 9.026, 23.685], [3.052, 2.192, 19.708], [1.302, 2.031, 23.693], [5.409, 0.278, 23.269], [4.161, 3.78, 21.685], [0.905, 3.763, 18.17], [0.294, 5.584, 19.674], [6.88, 3.779, 21.878], [9.614, 7.274, 19.593], [5.408, 7.278, 23.263], [0.885, 5.782, 16.069], [5.409, 3.779, 23.27], [7.996, 2.03, 22.162], [5.607, 2.088, 19.809], [8.467, 0.168, 17.999], [1.631, 3.781, 21.879], [5.656, 5.596, 19.389], [0.455, 0.036, 17.943], [9.408, 7.28, 21.673], [6.881, 0.28, 21.875], [8.151, 2.974, 13.254], [8.316, 5.507, 20.079], [4.483, 0.347, 19.487], [0.156, 3.781, 23.268], [1.72, 5.682, 18.125], [2.745, 5.533, 22.163], [1.3, 5.534, 23.687], [9.412, 0.285, 21.678], [8.25, 3.884, 18.197], [4.159, 7.278, 21.679], [6.553, 2.027, 23.689], [7.076, 2.042, 18.234], [8.285, 1.955, 19.963], [3.04, 5.502, 19.995], [1.783, 9.009, 18.55], [8.125, 1.57, 16.07], [4.691, 3.088, 12.369], [3.07, 7.394, 18.076], [0.343, 9.022, 19.996], [0.156, 7.28, 23.26], [5.92, 0.335, 18.026], [1.628, 7.281, 21.868], [4.111, 9.029, 23.635], [7.995, 9.03, 22.155], [9.742, 3.798, 19.575], [0.297, 1.909, 19.703], [6.879, 7.28, 21.868], [1.302, 9.028, 23.685], [7.069, 9.09, 18.217], [9.36, 9.032, 23.63], [4.109, 5.534, 23.64], [4.579, 3.786, 14.995], [9.613, 0.504, 16.489], [10.327, 7.63, 15.601], [1.743, 1.918, 12.212], [5.535, 8.842, 19.506], [7.813, 6.738, 13.135], [5.371, 1.458, 14.259], [4.816, 6.382, 15.506], [9.293, 5.881, 12.784], [7.569, 6.834, 14.87], [3.797, 7.74, 14.48], [0.557, 3.778, 15.595], [7.312, 5.493, 18.521], [4.892, 4.558, 16.484], [6.47, 5.519, 16.898], [3.466, 4.581, 17.624], [2.705, 2.309, 13.926], [0.445, 1.818, 16.309], [2.99, 0.213, 18.079]]}, "structure_after_r2SCAN": {"cell_angstrom": [10.5, 10.5, 29.0], "elements": "O O Si O O O O Si Si O O Si O O O Si O O Si Si Si O O Si O O O Si O O Si Si O O O O O Si Si O O O Si Si O O Si O O Si O O O O O O O O O Si O Si Si O O O O Si Si O O Si Hf O O O Hf Hf O O O Hf O Hf O Hf Hf O O Hf Hf O O O O Hf O O O O Hf Hf O Hf Hf O O O O O O O O O Hf Hf Hf Hf O O O O O Hf O O Hf O O O O Hf O O O Hf Hf O O O Hf O O O Al Hg Hg O Al O O O O Hg Hg Al Al O O O O O", "tags": "100010111010110001101101111100110011101101010001000101011110010100001000112212121111212222222122211212122112112211121222122111111112122211221221111111111111111111", "positions_angstrom": [[8.647, 1.697, 10.937], [0.514, 7.755, 8.106], [7.578, 5.099, 6.144], [5.448, 2.96, 7.498], [9.801, 9.988, 11.113], [6.96, 9.418, 5.927], [7.25, 9.716, 10.606], [8.386, 3.126, 11.604], [3.468, 0.036, 9.487], [1.35, 4.02, 5.56], [3.018, 9.157, 13.456], [0.034, 3.964, 6.544], [0.854, 1.568, 10.46], [4.782, 8.24, 11.709], [3.249, 5.728, 5.79], [6.077, 6.374, 8.398], [7.47, 6.648, 5.571], [10.043, 6.211, 10.036], [9.9, 0.891, 10.295], [3.808, 7.034, 6.554], [5.569, 2.98, 10.953], [7.008, 3.724, 10.991], [5.039, 7.69, 5.726], [6.554, 6.826, 15.837], [1.306, 5.45, 11.834], [4.848, 9.709, 9.485], [9.691, 9.47, 15.555], [5.306, 6.697, 11.401], [6.71, 7.757, 7.831], [0.316, 5.029, 7.736], [6.198, 0.061, 9.778], [3.299, 8.932, 11.862], [4.504, 6.445, 7.928], [2.979, 3.756, 7.631], [7.987, 0.039, 13.067], [3.095, 10.375, 11.103], [9.727, 3.908, 11.189], [4.164, 3.02, 8.455], [10.201, 5.43, 11.474], [8.367, 8.124, 12.302], [4.05, 3.232, 5.307], [2.052, 6.039, 9.39], [5.555, 2.891, 5.892], [8.359, 9.59, 11.784], [9.461, 0.794, 8.738], [3.743, 1.508, 8.864], [9.966, 0.881, 7.209], [5.816, 1.408, 10.627], [0.534, 10.145, 6.896], [2.902, 4.169, 6.04], [2.411, 9.718, 8.636], [6.081, 6.433, 10.0], [6.595, 4.036, 5.38], [6.389, 8.248, 16.583], [0.008, 2.388, 6.932], [5.779, 3.287, 17.573], [6.268, 6.252, 12.586], [3.891, 5.862, 11.391], [2.229, 7.875, 11.255], [0.559, 6.25, 8.747], [9.084, 4.483, 5.979], [4.396, 2.63, 13.854], [1.488, 8.949, 7.55], [4.636, 3.702, 9.834], [8.576, 0.774, 6.399], [6.12, 1.372, 5.717], [6.996, 5.216, 7.68], [7.029, 0.372, 6.653], [2.398, 6.283, 10.952], [2.605, 8.134, 6.664], [6.599, 0.377, 8.278], [6.583, 7.89, 6.207], [9.896, 0.18, 19.544], [3.324, 9.036, 19.977], [6.822, 5.521, 23.577], [1.903, 0.273, 21.771], [4.646, 3.781, 19.303], [3.014, 9.02, 22.053], [8.307, 7.163, 18.135], [9.68, 3.772, 21.572], [0.746, 7.468, 17.935], [4.587, 7.162, 19.508], [8.514, 9.049, 19.908], [1.776, 1.784, 18.02], [4.38, 2.023, 23.541], [7.383, 1.442, 14.186], [0.428, 0.27, 23.158], [4.433, 0.274, 21.577], [9.629, 2.023, 23.532], [3.017, 2.023, 22.062], [8.264, 5.52, 22.049], [9.627, 5.526, 23.528], [6.824, 9.016, 23.577], [3.285, 2.179, 19.59], [1.571, 2.021, 23.585], [5.679, 0.267, 23.162], [4.431, 3.77, 21.578], [1.127, 3.746, 18.042], [0.532, 5.575, 19.553], [7.15, 3.768, 21.77], [9.852, 7.271, 19.477], [5.677, 7.268, 23.155], [0.995, 5.771, 15.988], [5.678, 3.769, 23.163], [8.266, 2.02, 22.055], [5.843, 2.08, 19.718], [8.685, 0.173, 17.915], [1.9, 3.771, 21.772], [5.896, 5.589, 19.296], [0.677, 0.014, 17.821], [9.678, 7.27, 21.566], [7.15, 0.269, 21.768], [8.143, 2.951, 13.21], [8.567, 5.496, 19.969], [4.708, 0.348, 19.37], [0.425, 3.771, 23.16], [1.923, 5.675, 17.993], [3.014, 5.523, 22.055], [1.57, 5.523, 23.579], [9.682, 0.275, 21.57], [8.474, 3.884, 18.093], [4.428, 7.268, 21.571], [6.823, 2.017, 23.581], [7.294, 2.042, 18.127], [8.539, 1.957, 19.858], [3.284, 5.497, 19.905], [2.016, 9.003, 18.444], [8.232, 1.55, 16.0], [4.78, 3.109, 12.345], [3.289, 7.38, 17.973], [0.594, 9.019, 19.897], [0.425, 7.27, 23.152], [6.139, 0.325, 17.932], [1.897, 7.271, 21.76], [4.38, 9.019, 23.527], [8.264, 9.02, 22.047], [9.98, 3.78, 19.458], [0.546, 1.894, 19.583], [7.148, 7.27, 21.76], [1.572, 9.018, 23.577], [7.29, 9.085, 18.115], [9.629, 9.021, 23.523], [4.379, 5.523, 23.533], [4.702, 3.751, 14.948], [9.749, 0.489, 16.385], [10.412, 7.588, 15.522], [1.799, 1.928, 12.178], [5.774, 8.82, 19.404], [7.886, 6.699, 13.064], [5.427, 1.403, 14.198], [5.007, 6.358, 15.436], [9.353, 5.812, 12.768], [7.751, 6.837, 14.807], [3.934, 7.719, 14.452], [0.597, 3.779, 15.507], [7.539, 5.487, 18.423], [5.093, 4.555, 16.393], [6.678, 5.506, 16.814], [3.684, 4.597, 17.541], [2.792, 2.3, 13.882], [0.534, 1.819, 16.23], [3.214, 0.206, 17.972]]}, "run_times": ["melt and quench of 2 cells with the learned potential PET-MAD, 64 runs (162 atoms): 2,296 to 6,358 s each on 4 vCPUs (AMD EPYC, Intel Xeon).", "r²SCAN relaxation, 126 runs (162 atoms): 115 to 1,462 s each on 16 vCPUs (AMD EPYC, Intel Xeon).", "HSE06 single point, 4 runs (162 atoms): 617 to 666 s each on 16 vCPUs (AMD EPYC)."]}